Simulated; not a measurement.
{"series": "Core levels after adsorption of single atoms on bare NiSi(010), in the setting Pnma, whose b is the shortest axis", "what_changes": "the element", "about": "These values are gathered from the members' own records, and the series may have further members that aren't given here. A pair of members is compared in the methods that have both. The methods disagree on it if two put it in opposite orders, each by more than any stated margin, and it's otherwise too close to tell if one is within that margin. Signs are counted likewise. A percentage is null where the mean size is within the margin. Agreement between methods doesn't show that they're right.", "quantities": [{"quantity": "shift from the substrate's own line, of a surface atom that the species has changed, in eV", "methods_and_checks": ["Plane-wave PAW DFT in VASP 6.6.1, as the difference of total energies with and without a core hole, corrected on a surface for the hole's periodic images. Each functional takes the same structure, which r²SCAN+rVV10 in our DFT code relaxed, mostly from a learned potential's proposal. Each element's binding energies are tied to one measured line, so the functionals' agreement on their size shows little, and it's their changes between members that test them. The runs have a frozen core, and on our test molecules r²SCAN's 2p shifts of Al, Si, P and S were on average 6 to 7% larger than all-electron PySCF's, by up to 0.6 eV, and some metals' were off by as large a share or more. A small shift whose initial- and final-state parts nearly cancel can be off by a larger one. A member with unlike atoms of an element gives the sort that its note names. Unless the quantity names an element, that atom can be of another element from one member to the next, as the one that binds comes first. Outside metals each face has its own zero, its vacuum level, so a change of binding energy between faces includes that of their potentials, and spectra wouldn't show it as it stands. Members can differ in their site and coverage, and their own records have the known errors."], "members": [{"member": "H", "note": "2p3/2 of surface Si bonded to H, 4 Ni and Si; its sort is unchecked against measurements", "r²SCAN": -0.41, "RPBE": -0.43, "PBEsol": -0.41}, {"member": "N", "note": "2p3/2 of surface Ni bonded to 4 Si, and to N of the species; its sort is unchecked against measurements", "r²SCAN": -1.02, "RPBE": -0.97, "PBEsol": -0.95}, {"member": "O", "note": "2p3/2 of surface Si bonded to 4 Ni and Si, and to O of the species; its sort is unchecked against measurements", "r²SCAN": 0.32, "RPBE": 0.26, "PBEsol": 0.28}, {"member": "F", "note": "2p3/2 of surface Si bonded to 4 Ni and Si, and to F of the species; its sort is unchecked against measurements", "r²SCAN": 0.5, "RPBE": 0.43, "PBEsol": 0.43}, {"member": "S", "note": "2p3/2 of surface Ni bonded to 4 Si, and to S of the species; its sort is unchecked against measurements", "r²SCAN": -0.74, "RPBE": -0.71, "PBEsol": -0.7}, {"member": "Cl", "note": "2p3/2 of surface Si bonded to 4 Ni and Si, and to Cl of the species; its sort is unchecked against measurements", "r²SCAN": 0.29, "RPBE": 0.24, "PBEsol": 0.25}, {"member": "Br", "note": "2p3/2 of surface Si bonded to 4 Ni and Si, and to Br of the species; its sort is unchecked against measurements", "r²SCAN": 0.21, "RPBE": 0.16, "PBEsol": 0.19}], "agreement": {"margin": 0.1, "all methods": {"on_each_member's_sign": {"agree": 7, "disagree": 0}, "on_each_pair's_order": {"agree": 18, "disagree": 0, "too_close_to_tell": 3}}, "RPBE against r²SCAN": {"on_each_member's_sign": {"agree": 7, "disagree": 0}, "on_each_pair's_order": {"agree": 18, "disagree": 0, "too_close_to_tell": 3}, "mean_difference": -0.0243, "mean_absolute_difference_as_percent_of_the_mean_size": 9.5, "mean_absolute_difference_in_changes_between_members_as_percent_of_their_mean_size": 7.7}, "PBEsol against r²SCAN": {"on_each_member's_sign": {"agree": 7, "disagree": 0}, "on_each_pair's_order": {"agree": 18, "disagree": 0, "too_close_to_tell": 3}, "mean_difference": -0.00857, "mean_absolute_difference_as_percent_of_the_mean_size": 8.0, "mean_absolute_difference_in_changes_between_members_as_percent_of_their_mean_size": 8.4}}}]}